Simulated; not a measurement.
{"formula": "SmHoNCl3", "space_group": "C2/m", "property": "effective masses", "method": {"name": "r²SCAN+rVV10 without spin–orbit coupling or phonons, as the bare bands' conductivity masses, averaged over each edge's carriers at 300 K", "program": "Our DFT code and BoltzTraP2 26.3.1", "known_error": "We have no test with 4f electrons in the core, and in our tests against HSE06 with spin–orbit coupling, r²SCAN's mean masses were 8% off for the electrons of 12 semiconductors and 13% off for the holes of nine, which were mostly too light."}, "notes": ["A carrier's mass is the harmonic mean over directions.", "The distance to the next band is the least at one k-point, among the states within 0.1 eV of the edge.", "Real 4f levels, which are left out, can lie within the gap, and then take the place of a band edge.", "Values are capped at 50 mₑ. A heavier mass is only rough, and the interpolation's noise can make it far too light.", "Coordinates of k are in the reciprocal axes of the conventional cell.", "The remaining notes are on the crystal's structure and ground state.", "Sm and Ho are calculated as trivalent, with their 4f electrons held in the core, so those moments and levels are left out. Their PAW files are pslibrary's, regenerated with an added f projector that was set by agreement with VASP.", "Sm's empty 4f level may really lie below the conduction band, and narrow the gap.", "The gap in r²SCAN+rVV10 is usually too narrow, unless a real 4f level lies inside it."], "caution": "The crystal's structure or ground state is in some doubt; see the notes after the results.", "values": {"electron_mass_mₑ": 1.6, "electron_masses_by_direction_mₑ": {"along b": 1.1, "at 11° from a": 1.4, "at 11° from the normal to the ab plane": 4.2}, "electron_density_of_states_mass_mₑ": 1.6, "effective_density_of_conduction_states_at_300_K_per_cm3": 5e+19, "conduction_bottom_at": "zone-boundary point k = (1, 0, 0)", "distance_to_the_next_conduction_band_eV": 1.42, "hole_mass_mₑ": 2.3, "hole_masses_by_direction_mₑ": {"along b": 0.75, "along c": "over 50", "normal to the bc plane": "over 50"}, "hole_density_of_states_mass_mₑ": 7.5, "effective_density_of_valence_states_at_300_K_per_cm3": 5.2e+20, "valence_top_at": "zone-boundary point k = (0.5, 0.5, 0)", "distance_to_the_next_valence_band_eV": 0.54}, "structure": {"cell": {"a": 15.362, "b": 3.866, "c": 10.398, "beta": 118.24}, "sites": [["Sm", "4i", 0.1363, 0, 0.2941], ["Ho", "4i", 0.4106, 0, 0.0478], ["N", "4i", 0.4263, 0, 0.8463], ["Cl", "4i", 0.0585, 0, 0.75], ["Cl", "4i", 0.2261, 0, 0.1102], ["Cl", "4i", 0.3416, 0, 0.4831]], "relaxed_in": "r²SCAN+rVV10", "starting_structure": "a calculated one from the Open Quantum Materials Database"}, "ground_state": {"method": "r²SCAN+rVV10", "program": "our DFT code", "energy_above_hull_meV_per_atom": 10, "magnetic_order_without_4f_moments": "none"}, "notes_on_the_results": {"notes": ["Holes, whose edge lies at the zone-boundary point k = (0.5, 0.5, 0): 0.75 mₑ along b, 810 along c and 4300 normal to the bc plane, with a harmonic mean of 2.26. Their density-of-states mass, with all bands and valleys, is 7.51 mₑ. At the edge's own wavevector, the next band lies 0.72 eV lower. Among the states within 0.1 eV of the edge, that vertical distance falls to about 0.54 eV.", "The remaining notes are on the crystal's structure and ground state.", "The crystal's strongest bonds, judged by their lengths, formed layers before its relaxation, and now form a three-dimensional network."]}, "run_times": {"this_property": ["Our DFT code, r²SCAN+rVV10 single point with band energies, 5 runs (12 atoms, 36 k-points): from 8 s (bands at 64 k-points) to 25 s (bands at 284 k-points) on 16 vCPUs (Intel Xeon), summing to 81 s.", "BoltzTraP2, band interpolation and Boltzmann transport (12 atoms, 2 bands, 569 irreducible k-points): 4 s on 4 vCPUs (Intel Xeon).", "Together these used 22 vCPU-minutes."]}}